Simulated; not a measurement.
{"formula": "Rb6AgI5", "space_group": "C2/m", "property": "relaxed structure and formation energy", "method": {"name": "r²SCAN+rVV10", "program": "our DFT code"}, "notes": ["A learned potential took the relaxation's first steps, and DFT finished it. No distortion of lower symmetry was looked for, except any that an order of spins or orbitals brings, so the crystal may be unstable against one.", "The values with spin–orbit coupling rest on a further run, with no atom moved. All the others leave it out. In our tests on six compounds, our DFT code and VASP differed by 0.01 eV per atom on average in the coupling's effect on the formation energy.", "The hull is built from a list of measured and predicted phases of these elements, in the same method. Most of those were relaxed by a learned potential and then loosely by DFT, which in a few left the potential's cell as it was.", "In our tests the cohesive energies of 22 transition metals missed by 0.4 eV per atom on average, and a compound carries its elements' errors in proportion.", "A label such as Rb1 counts that element's sites, in the structure's order.", "The formation energy is relative to bcc Rb, fcc Ag and solid I₂.", "Our list of phases has no other structure of this formula, so none was compared.", "r²SCAN+rVV10 puts Cu's and Ag's filled d levels too high, so such a compound's gap is typically 1 to 2 eV too narrow, and can close."], "structure": {"cell": {"a": 8.92, "b": 15.449, "c": 8.919, "beta": 109.48}, "sites": [["Rb", "4i", 0.2474, 0, 0.7508], ["Rb", "8j", 0.2479, 0.1653, 0.2481], ["Ag", "2a", 0, 0, 0], ["I", "2d", 0, 0.5, 0.5], ["I", "4g", 0, 0.3336, 0], ["I", "4h", 0, 0.1678, 0.5]], "relaxed_in": "r²SCAN+rVV10", "before_relaxation": {"source": "a calculated one from the Alexandria database", "space_group": "C2/m", "cell": {"a": 9.155, "b": 15.856, "c": 9.15, "beta": 109.48}, "sites": [["Rb", "4i", 0.2493, 0, 0.7497], ["Rb", "8j", 0.2493, 0.1663, 0.2494], ["Ag", "2a", 0, 0, 0], ["I", "2d", 0, 0.5, 0.5], ["I", "4g", 0, 0.3335, 0], ["I", "4h", 0, 0.1671, 0.5]]}}, "values": {"formation_energy_eV_per_atom": -1.373, "energy_above_hull_meV_per_atom": 52, "cohesive_energy_eV_per_atom": 2.66, "band_gap_eV": 2.97, "gap_is_direct": false, "least_direct_gap_eV": 2.99, "density_g_per_cm3": 3.6, "volume_Å3_per_atom": 48.29, "magnetic_order": "none", "formation_energy_with_spin_orbit_eV_per_atom": -1.361, "band_gap_with_spin_orbit_eV": 2.96, "least_direct_gap_with_spin_orbit_eV": 2.98, "dimensions_of_bonding": 3, "is_polar": false, "nearest_neighbours_Å": {"Rb–Ag": 3.61, "Rb–I": 3.64}, "neighbours": {"Rb1": "1 Ag at 3.62 Å and 5 I (4 at 3.65 and 1 at 3.67 Å)", "Rb2": "1 Ag at 3.61 Å and 5 I (3 at 3.64, 1 at 3.65 and 1 at 3.66 Å)", "Ag": "6 Rb (4 at 3.61 and 2 at 3.62 Å) [octahedron]", "I1": "6 Rb (4 at 3.64 and 2 at 3.67 Å)", "I2": "6 Rb (2 at 3.64 and 4 at 3.65 Å)", "I3": "6 Rb (2 at 3.64, 2 at 3.65 and 2 at 3.66 Å)"}, "lowest_mixture_of_other_formulas": [{"formula": "RbI", "space_group": "Fm-3m", "share_of_atoms": 0.833, "formation_energy_eV_per_atom": -1.71, "structure_is_from": "the Materials Project"}, {"formula": "Ag", "share_of_atoms": 0.083}, {"formula": "Rb", "share_of_atoms": 0.083}], "energy_above_that_mixture_meV_per_atom": 52}, "notes_on_the_results": {"notes": ["The relaxed crystal is itself among the listed phases, one from Alexandria.", "No moments survive from a start with parallel spins.", "The band gap is indirect, from a point near k = (0.54, 0.08, 0.17) to the zone-boundary point k = (0, 0, 0.5). The least direct gap lies at the zone-boundary point k = (0, 0, 0.5). Here k is in the reciprocal axes of the conventional cell."], "on_the_method": {"known_error": "On compounds with a large volume per atom in our tests, it missed measured formation enthalpies by 0.06 eV per atom and volumes by 1.7% on average. Its competing phases and elements may have used any of our builds. Put on one zero, their energies agreed within 0.13 meV per atom in nine of ten, but about one magnetic run in fifty ended in another state."}}, "run_times": {"relaxation_and_ground_state": ["The learned potential PET-MAD, first guess at the structure, which DFT may not use (12 atoms): 14 s on 4 vCPUs (AMD EPYC).", "Our DFT code, r²SCAN+rVV10 single point (12 atoms, 3×3×3 k-mesh, spin-polarised): 15 s on 16 vCPUs (Intel Xeon).", "Our DFT code, r²SCAN+rVV10 single point (12 atoms, 18 k-points): 19 s on 4 vCPUs (Intel Xeon).", "Our DFT code, r²SCAN+rVV10 relaxation, 2 runs (12 atoms): 13 s (3×3×3 k-mesh, 5 steps) and 15 s (80 k-points, 2 steps) on 16 vCPUs (Intel Xeon).", "Our DFT code, r²SCAN+rVV10 single point with band energies, 4 runs (12 atoms, 3×3×3 k-mesh): from 7 s (bands at 15 k-points) to 19 s (bands at 53 k-points) on 16 vCPUs (Intel Xeon), summing to 55 s.", "Our DFT code, r²SCAN+rVV10+SOC single point with band energies (12 atoms, 18 k-points, bands at 10 k-points): 21 s on 16 vCPUs (Intel Xeon).", "Together these used 34 vCPU-minutes."]}}